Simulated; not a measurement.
{"formula": "C11H16O5", "space_group": "P-1", "property": "effective masses", "method": {"name": "r²SCAN+rVV10 without spin–orbit coupling or phonons, as the bare bands' conductivity masses, averaged over each edge's carriers at 300 K", "program": "The DFT code and BoltzTraP2 26.3.1"}, "notes": ["A carrier's mass is the harmonic mean over directions.", "The distance to the next band is the least at one k-point, among the states within 0.1 eV of the edge.", "A density-of-states mass gives the effective density of states at 300 K, and can lie under the conductivity mass where a band isn't parabolic.", "Values are capped at 50 mₑ. A heavier mass is only rough, and the interpolation's noise can make it far too light.", "Coordinates of k are in the reciprocal axes of the conventional cell.", "The remaining notes are on the crystal's structure and ground state.", "In a crystal of molecules, the gap in r²SCAN+rVV10 was typically 35 to 45% narrower than by G₀W₀ in our tests."], "structure": {"cell": {"a": 7.787, "b": 8.056, "c": 9.343, "alpha": 109.18, "beta": 107.93, "gamma": 93.87}, "sites": [["C", "2i", 0.0123, 0.1176, 0.2123], ["C", "2i", 0.0448, 0.7155, 0.8208], ["C", "2i", 0.0714, 0.1798, 0.3937], ["C", "2i", 0.1232, 0.4372, 0.2581], ["C", "2i", 0.2278, 0.4682, 0.4361], ["C", "2i", 0.2479, 0.4206, 0.1592], ["C", "2i", 0.259, 0.2962, 0.4723], ["C", "2i", 0.2582, 0.3493, 0.8972], ["C", "2i", 0.2742, 0.8963, 0.3126], ["C", "2i", 0.3198, 0.0565, 0.2698], ["C", "2i", 0.4649, 0.035, 0.1921], ["H", "2i", 0.0721, 0.5604, 0.2567], ["H", "2i", 0.1018, 0.7493, 0.951], ["H", "2i", 0.1017, 0.9967, 0.8492], ["H", "2i", 0.1523, 0.6769, 0.7705], ["H", "2i", 0.1481, 0.5364, 0.5077], ["H", "2i", 0.1618, 0.283, 0.7738], ["H", "2i", 0.1808, 0.9158, 0.3806], ["H", "2i", 0.2094, 0.7796, 0.2012], ["H", "2i", 0.311, 0.3309, 0.6029], ["H", "2i", 0.3248, 0.4817, 0.9152], ["H", "2i", 0.3606, 0.5564, 0.4811], ["H", "2i", 0.3636, 0.2704, 0.9237], ["H", "2i", 0.3991, 0.8681, 0.386], ["H", "2i", 0.4196, 0.9139, 0.0834], ["H", "2i", 0.4066, 0.9732, 0.7229], ["H", "2i", 0.488, 0.1512, 0.1603], ["O", "2i", 0.0331, 0.8316, 0.5351], ["O", "2i", 0.1509, 0.362, 0.9997], ["O", "2i", 0.162, 0.0808, 0.1563], ["O", "2i", 0.3915, 0.2162, 0.4096], ["O", "2i", 0.4135, 0.4659, 0.2136]], "relaxed_in": "r²SCAN+rVV10", "starting_structure": "a measured one from the Crystallography Open Database"}, "values": {"electron_mass_mₑ": 13, "electron_masses_by_direction_mₑ": {"at 2° from [111]": 5.2, "at 18° from [1−1−1]": 33, "at 15° from [01−1]": "over 50"}, "electron_density_of_states_mass_mₑ": 11, "effective_density_of_conduction_states_at_300_K_per_cm3": 9.5e+20, "conduction_bottom_at": "zone-boundary point k = (0, 0.5, −0.5)", "distance_to_the_next_conduction_band_eV": 0.01, "hole_mass_mₑ": 18, "hole_masses_by_direction_mₑ": {"at 22° from [110]": 7.6, "at 5° from c": 29, "along [1−10]": "over 50"}, "hole_density_of_states_mass_mₑ": 14, "effective_density_of_valence_states_at_300_K_per_cm3": 1.3e+21, "valence_top_at": "zone-boundary point k = (0, 0.5, 0)", "distance_to_the_next_valence_band_eV": 0.06}, "ground_state": {"method": "r²SCAN+rVV10", "program": "dft", "energy_above_hull_meV_per_atom": 198, "magnetic_order": "none"}, "notes_on_the_results": {"notes": ["Electrons, whose edge lies at the zone-boundary point k = (0, 0.5, −0.5): 5.22 mₑ at 2° from [111], 32.7 at 18° from [1−1−1] and 140 at 15° from [01−1], with a harmonic mean of 13.1. Their density-of-states mass, with all bands and valleys, is 11.3 mₑ. At the edge's own wavevector, the next band lies 0.17 eV higher. Among the states within 0.1 eV of the edge, that vertical distance falls to about 0.01 eV.", "Holes, whose edge lies at the zone-boundary point k = (0, 0.5, 0): 7.60 mₑ at 22° from [110], 29.3 at 5° from c and 490 along [1−10], with a harmonic mean of 17.9. Their density-of-states mass, with all bands and valleys, is 13.9 mₑ. At the edge's own wavevector, the next band lies 0.27 eV lower. Among the states within 0.1 eV of the edge, that vertical distance falls to about 0.06 eV.", "The remaining notes are on the crystal's structure and ground state.", "Its volume ends 5% smaller than in the measured structure from which it began. The calculation leaves out thermal and zero-point expansion."], "on_the_method": {"known_error": "We have no test on crystals of molecules or on bands as narrow as its electrons' and holes', whose masses depend strongly on the functional, and whose real carriers often hop as small polarons."}}, "run_times": {"this_property": ["r²SCAN+rVV10 single point with band energies, 5 runs (64 atoms, 3×3×3 k-mesh): from 7 s (bands at 2 k-points) to 2.1 min (bands at 320 k-points) on 16 vCPUs (Intel Xeon), summing to 4.4 min.", "BoltzTraP2, band interpolation and Boltzmann transport (64 atoms, 5 bands, 203 irreducible k-points): 3 s on 4 vCPUs (Intel Xeon).", "Together these used 71 vCPU-minutes."]}}